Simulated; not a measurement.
{"formula": "Sc5Mg2Ag2Zn", "space_group": "P4/mbm", "property": "Bader charges", "method": {"name": "r²SCAN, with Bader's analysis of the density", "program": "our DFT code", "known_error": "In our tests on over 100 crystals, our DFT code's and VASP's mean charges of an element differed by 0.01 e in the median, and by about 0.3 e at most, in perchlorates, where our DFT code's match a calculation with all the electrons."}, "notes": ["Sites are numbered by element in the order of the structure's list, and are given only where an element's atoms differ by 0.05 e or more.", "A Bader charge is not an oxidation state: in a salt it's usually smaller, and in an alloy it also counts how the atoms share the space.", "Our own script averages the atoms' charges, and gives any maximum of the density on a bond between two like atoms of a non-metal or metalloid to those atoms.", "Electrons between the atoms, as in an electride, count as an atom's unless the density has a maximum there."], "structure": {"cell": {"a": 11.442, "c": 3.38}, "sites": [["Sc", "2c", 0, 0.5, 0.5], ["Sc", "8j", 0.0469, 0.1928, 0.5], ["Mg", "4g", 0.18, 0.68, 0], ["Ag", "4g", 0.3664, 0.8664, 0], ["Zn", "2a", 0, 0, 0]], "relaxed_in": "r²SCAN", "starting_structure": "a calculated one from the Alexandria database"}, "values": {"mean_charges_e": {"Sc": 1.27, "Mg": 0.56, "Ag": -2.46, "Zn": -2.55}, "charges_of_unlike_sites_e": {"Sc1": 1.35, "Sc2": 1.25}, "mean_basin_volumes_Å3": {"Sc": 15.1, "Mg": 18.1, "Ag": 37.3, "Zn": 34.9}}, "ground_state": {"method": "r²SCAN", "program": "our DFT code", "energy_above_hull_meV_per_atom": 88, "magnetic_order": "none"}, "run_times": {"this_property": ["Our DFT code, r²SCAN single point with Bader charges (20 atoms, 180 k-points): 29 s on 16 vCPUs (Intel Xeon)."]}}